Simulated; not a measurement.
{"formula": "MgCu4Al3", "space_group": "P4/mmm", "property": "relaxed structure and formation energy", "method": {"name": "r²SCAN", "program": "dft", "known_error": "On alloys and other crystals with few anions or none in our tests, it missed measured formation enthalpies by 0.05 eV per atom and volumes by 1.5% on average. Its competing phases and elements may have used any of our builds. Put on one zero, their energies agreed within 0.13 meV per atom in nine of ten, but about one magnetic run in fifty ended in another state."}, "notes": ["The hull is built from a list of measured and predicted phases of these elements, in the same method. Most of those were relaxed by a learned potential and then loosely by DFT, which in a few left the potential's cell as it was.", "In our tests the cohesive energies of 22 transition metals missed by 0.4 eV per atom on average, and a compound carries its elements' errors in proportion.", "The states at the Fermi level are averaged over about 0.1 eV.", "A label such as Al1 counts that element's sites, in the structure's order.", "The formation energy is relative to hcp Mg, fcc Cu and fcc Al.", "Our list of phases has no other structure of this formula, so none was compared."], "structure": {"cell": {"a": 4.195, "c": 6.061}, "sites": [["Mg", "1a", 0, 0, 0], ["Cu", "4i", 0, 0.5, 0.2608], ["Al", "1b", 0, 0, 0.5], ["Al", "1c", 0.5, 0.5, 0], ["Al", "1d", 0.5, 0.5, 0.5]], "relaxed_in": "r²SCAN", "before_relaxation": {"source": "a calculated one from the Alexandria database", "space_group": "Pmma", "cell": {"a": 8.594, "b": 5.734, "c": 4.507}, "sites": [["Mg", "2a", 0, 0, 0], ["Cu", "4h", 0, 0.2605, 0.5], ["Cu", "4k", 0.25, 0.2637, 0.1061], ["Al", "2b", 0, 0.5, 0], ["Al", "2e", 0.25, 0, 0.5681], ["Al", "2f", 0.25, 0.5, 0.6007]]}}, "values": {"formation_energy_eV_per_atom": -0.193, "energy_above_hull_meV_per_atom": 58, "cohesive_energy_eV_per_atom": 3.7, "band_gap_eV": 0.0, "states_at_fermi_level_per_eV_per_atom": 0.22, "unenhanced_sommerfeld_coefficient_mJ_per_K2_per_mol_of_atoms": 0.51, "density_g_per_cm3": 5.6, "volume_Å3_per_atom": 13.33, "magnetic_order": "none", "dimensions_of_bonding": 3, "is_polar": false, "nearest_neighbours_Å": {"Cu–Al": 2.55, "Mg–Cu": 2.63}, "neighbours": {"Mg": "8 Cu at 2.63 Å and 6 Al (4 at 2.97 and 2 at 3.03 Å)", "Cu": "6 Al (4 at 2.55 and 2 at 2.63 Å), 2 Mg at 2.63 Å and 5 Cu (1 at 2.90 and 4 at 2.97 Å)", "Al1": "8 Cu at 2.55 Å, 4 Al at 2.97 Å and 2 Mg at 3.03 Å", "Al2": "8 Cu at 2.63 Å, 4 Mg at 2.97 Å and 2 Al at 3.03 Å", "Al3": "8 Cu at 2.55 Å and 6 Al (4 at 2.97 and 2 at 3.03 Å)"}, "lowest_mixture_of_other_formulas": [{"formula": "Mg2Cu6Al5", "space_group": "Pm-3", "share_of_atoms": 0.812, "formation_energy_eV_per_atom": -0.255, "structure_is_from": "the Materials Project"}, {"formula": "Cu9Al4", "space_group": "P-43m", "share_of_atoms": 0.163, "formation_energy_eV_per_atom": -0.23, "structure_is_from": "the Materials Project"}, {"formula": "CuAl", "space_group": "C2/m", "share_of_atoms": 0.025, "formation_energy_eV_per_atom": -0.238, "structure_is_from": "the Materials Project"}], "energy_above_that_mixture_meV_per_atom": 58}, "notes_on_the_results": {"notes": ["DFT reaches this structure both by itself and after a learned potential has taken the relaxation's first steps. No distortion of lower symmetry was looked for, except any that an order of spins or orbitals brings, so the crystal may be unstable against one.", "The crystal's relaxation began in space group Pmma with 16 atoms in the primitive cell, and ended within 0.03 Å of the higher symmetry of space group P4/mmm.", "No lower state came from starting with parallel spins."]}, "run_times": {"relaxation_and_ground_state": ["The learned potential PET-MAD, first guess at the structure, which DFT may not use (16 atoms): 15 s on 4 vCPUs (AMD EPYC).", "r²SCAN single point, 8 runs: from 8 s (8 atoms, 294 k-points, light settings) to 38 s (16 atoms, 48 k-points, spin-polarised) on 4 vCPUs, summing to 1.9 min.", "r²SCAN single point, 2 runs (16 atoms, 144 k-points, spin-polarised, light settings): 8 s each on 16 vCPUs (AMD EPYC).", "r²SCAN relaxation, 5 runs: from 11 s (16 atoms, 72 k-points, 4 steps) to 18 s (16 atoms, 180 k-points, 11 steps) on 16 vCPUs, summing to 71 s.", "r²SCAN relaxation (8 atoms, 384 k-points, 9 steps): 22 s on 4 vCPUs (Intel Xeon).", "r²SCAN single point with band energies (8 atoms, 392 k-points, bands at 207 k-points): 13 s on 4 vCPUs (Intel Xeon).", "Together these used 34 vCPU-minutes."]}}